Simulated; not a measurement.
{"material": "amorphous SiO₂/largely crystalline HfO₂ with an oxide layer of 75% B and 25% Tm", "family": "dipole layers between amorphous silica and largely crystalline hafnia", "design": {"dopant": "Tm", "codopant": "B", "share": 75}, "added_cations_1e14_per_cm2": {"B": 5.44, "Tm": 1.81}, "method": "Learned potentials made this structure. NEP89 quenched the two films, and PET-MAD relaxed them, and then, with every mass set to 25 u, melted the middle of the stack at 5000 K, held it at 3200 K for 4.5 ps, cooled it to 1400 K in 9 ps and then to 100 K, and relaxed it. r²SCAN in our DFT code at 500 eV (PAW, Γ point, dipole correction) then relaxed it for up to 12 steps, towards 0.12 eV/Å. Atoms tagged 0 stayed where the potentials put them, and those tagged 2 moved as one body. The undoped stacks' and crystalline oxides' values were calculated beforehand in our DFT code, with the same PAW files. A threshold shift is the vacuum step of a blank, which is the same stack with a layer of HfO₂, less this stack's. The learned potential is poor for open 4f shells, so it melted Lu in place of Tm, and only the DFT relaxation tells the two apart. There Tm is trivalent, with its 4f electrons held in the core, so their levels are left out of the gap.", "check_against_measurements": "This method missed its check: for six elements, differences between mean shifts were 0.32 V off, where 0.25 was allowed and predicting no change gives 0.44. That supports a large change's direction, and not its size. The other quantities are unchecked. No measured shift was compared for B. No measured shift was compared for Tm.", "limits": "There is no silicon channel, gate metal or fixed charge, and the layer was put at the interface by hand. The potentials have no explicit long-range electrostatics. PET-MAD's energies favour large dipoles more than r²SCAN's do, so it probably exaggerates differences between layers. The slab's free faces can set its gap. The melt's height is fixed by an assumed volume for each oxide, which the added thickness mostly repeats.", "note": "This is one small glass. Its step scatters from glass to glass by 0.6 to 1.2 V, depending on the layer, so only the mean of many is a prediction. A state's shares are as our DFT code divides it among the atoms, and another division would give other shares.", "caution": "Some of these results are doubtful; see the notes after them.", "zero_of_the_shifts": "The blank only adds HfO₂ to HfO₂, which should shift nothing, yet its vacuum step lies 0.26 ± 0.05 V from that of the stack with no layer, for an unknown cause. So the zero of these shifts is unsure by about that much, and those from the blank were mostly more negative than the measured ones. This layer's mean shift is negative from the blank and positive from the stack with no layer, so the calculation doesn't show which way it moves a threshold.", "threshold_shift_of_all_cells_V": {"mean": -0.228, "standard_error": 0.086, "cells": 127, "mean_from_the_stack_with_no_layer": 0.036}, "r2SCAN": {"vacuum_step_hafnia_less_silica_eV": -1.852, "slab_gap_eV": 3.915, "highest_filled_state_shares": {"Si": 0.0, "O": 0.95, "Hf": 0.05, "B": 0.0, "Tm": 0.0}, "lowest_empty_state_shares": {"Si": 0.0, "O": 0.37, "Hf": 0.6, "B": 0.02, "Tm": 0.0}, "threshold_shift_V": 0.069, "largest_force_left_eV_per_angstrom": 0.109, "dopants": {"B": {"effective_coordination_number": 3.07, "oxygen_bond_angstrom": 1.386, "share_of_its_oxygens_on_Si": 0.29, "share_of_its_oxygens_on_Hf": 0.65}, "Tm": {"effective_coordination_number": 4.05, "oxygen_bond_angstrom": 2.152, "share_of_its_oxygens_on_Si": 0.7, "share_of_its_oxygens_on_Hf": 0.4}}, "Si_O_Si_bridges": 41, "oxygens_on_one_Si": 14, "O_O_bonds": 0}, "structure_from_the_learned_potentials": {"cell_angstrom": [10.5, 10.5, 29.0], "elements": "Si Si Si O O Si O Si O O O O O Si O Si O Si O O O Si O O Si O O O O O Si Si Si O Si Si O Si O O O O Si O Si O O O O O Si Si O O O Si Si O O O Si O O Si O O O O O O O O O O Hf O Hf Hf Hf O O Hf O O O O O O Hf Hf O Hf Hf O O Hf Hf O O Hf Hf Hf O O O Hf O Hf O Hf Hf O O O O O Hf O O Hf O O O O O O O O O O Hf O O O O O Hf O O Hf O O O Hf B B O B O O B O Tm O B O O O B O Tm O O O", "tags": "01111111100001010101110111110010001100111110011111000000000100001001011121112222112112211221212212122121211122121112112211112121121122212122222111111111111111111111", "positions_angstrom": [[6.223, 4.49, 6.691], [5.555, 4.543, 9.618], [9.558, 5.849, 11.042], [3.217, 2.396, 12.37], [10.184, 6.47, 17.922], [2.607, 5.273, 9.744], [1.303, 4.786, 8.962], [0.632, 9.591, 15.15], [0.243, 6.932, 10.652], [4.187, 0.811, 6.041], [7.568, 8.087, 6.143], [6.368, 3.982, 8.219], [7.666, 4.291, 5.944], [4.308, 7.208, 14.782], [9.73, 7.758, 7.624], [4.16, 1.127, 12.131], [4.166, 2.169, 8.235], [7.254, 1.052, 12.347], [9.373, 4.705, 7.878], [9.399, 5.565, 12.62], [3.495, 10.339, 12.816], [2.676, 8.965, 12.847], [4.89, 8.663, 6.496], [7.985, 10.309, 13.081], [9.712, 7.319, 16.604], [5.843, 6.093, 10.35], [6.675, 8.876, 10.673], [7.47, 0.841, 10.754], [3.679, 10.112, 8.334], [10.27, 10.38, 7.351], [7.18, 10.136, 9.676], [9.988, 9.17, 8.365], [6.169, 7.696, 6.952], [6.127, 0.39, 8.516], [6.844, 7.346, 10.045], [2.724, 3.95, 12.669], [9.416, 6.224, 5.594], [9.2, 7.764, 6.089], [9.726, 4.317, 10.337], [2.477, 4.744, 11.262], [3.652, 7.791, 13.418], [0.417, 8.23, 16.03], [1.45, 7.905, 10.123], [8.571, 9.499, 9.042], [10.389, 3.931, 8.89], [7.583, 9.071, 15.038], [5.816, 3.691, 10.949], [8.267, 6.669, 10.414], [2.607, 6.908, 9.582], [4.875, 8.337, 15.822], [9.216, 4.729, 6.248], [3.746, 9.859, 6.714], [6.428, 7.874, 8.575], [5.076, 3.48, 6.086], [2.205, 9.547, 6.174], [0.645, 10.102, 6.018], [0.906, 2.618, 6.349], [0.977, 9.071, 8.985], [0.717, 1.18, 5.546], [4.013, 4.753, 9.122], [3.995, 2.358, 6.615], [5.842, 6.102, 6.653], [2.51, 2.918, 6.223], [4.596, 0.791, 8.997], [4.354, 0.847, 10.557], [0.59, 2.769, 7.969], [10.373, 3.712, 5.672], [2.089, 8.688, 11.381], [10.183, 8.895, 5.323], [5.786, 6.472, 14.522], [5.669, 1.211, 12.769], [4.01, 4.64, 13.354], [9.754, 4.672, 21.855], [7.373, 1.47, 15.309], [5.021, 4.792, 18.294], [1.166, 0.588, 19.979], [1.005, 0.537, 22.148], [6.254, 8.446, 23.245], [2.75, 3.199, 23.247], [6.254, 9.92, 21.856], [2.968, 0.75, 17.751], [9.572, 7.403, 19.623], [6.253, 1.947, 21.662], [1.382, 4.001, 13.541], [0.824, 8.68, 19.667], [4.502, 1.903, 23.62], [1.004, 1.908, 23.62], [4.438, 0.712, 19.924], [6.042, 2.128, 19.546], [9.754, 3.201, 23.247], [2.755, 9.922, 21.861], [6.352, 7.507, 19.556], [6.251, 3.198, 23.247], [4.587, 8.54, 19.88], [1.004, 7.156, 23.621], [9.757, 8.45, 23.249], [4.405, 9.819, 18.326], [2.754, 1.95, 21.662], [4.303, 3.288, 19.575], [4.504, 0.536, 22.147], [4.501, 5.784, 22.14], [7.964, 10.177, 18.17], [6.257, 7.196, 21.658], [4.542, 6.052, 19.935], [8.0, 1.903, 23.618], [9.858, 2.047, 19.429], [1.412, 9.124, 13.836], [2.665, 2.136, 19.386], [8.005, 7.153, 23.614], [1.003, 5.789, 22.144], [6.761, 7.593, 16.052], [1.0, 4.35, 23.674], [7.998, 6.21, 20.027], [9.62, 3.636, 18.38], [3.716, 1.13, 15.562], [4.502, 4.344, 23.668], [0.838, 4.612, 18.393], [1.045, 6.055, 19.98], [9.76, 1.952, 21.664], [2.754, 8.448, 23.247], [8.037, 8.808, 19.793], [2.07, 3.165, 17.827], [1.493, 0.216, 15.95], [7.914, 1.083, 19.812], [8.002, 4.345, 23.67], [6.278, 9.01, 17.921], [9.756, 9.922, 21.86], [8.639, 8.318, 17.366], [6.652, 3.773, 18.757], [6.253, 4.67, 21.855], [2.817, 7.295, 19.471], [1.158, 5.262, 16.257], [4.505, 7.151, 23.614], [2.752, 7.199, 21.66], [9.764, 7.202, 21.661], [0.975, 3.164, 20.025], [8.002, 5.784, 22.143], [6.175, 6.444, 17.77], [2.751, 4.672, 21.858], [8.004, 0.534, 22.147], [4.506, 9.593, 23.672], [8.002, 9.594, 23.673], [1.006, 9.598, 23.677], [5.383, 2.146, 15.911], [8.398, 9.853, 14.295], [7.614, 2.674, 14.338], [2.929, 8.573, 18.006], [2.389, 5.806, 16.489], [8.87, 3.051, 15.22], [9.996, 10.413, 18.658], [8.486, 1.969, 16.041], [7.925, 2.413, 12.986], [10.222, 4.782, 14.422], [2.828, 5.807, 17.871], [0.553, 9.971, 19.391], [3.188, 6.306, 15.527], [9.675, 10.188, 14.754], [5.965, 1.09, 17.703], [2.69, 0.734, 16.377], [6.431, 3.433, 14.528], [5.923, 4.71, 12.848], [8.808, 1.407, 17.202], [4.689, 3.726, 16.68], [8.828, 6.456, 15.574]]}, "structure_after_r2SCAN": {"cell_angstrom": [10.5, 10.5, 29.0], "elements": "Si Si Si O O Si O Si O O O O O Si O Si O Si O O O Si O O Si O O O O O Si Si Si O Si Si O Si O O O O Si O Si O O O O O Si Si O O O Si Si O O O Si O O Si O O O O O O O O O O Hf O Hf Hf Hf O O Hf O O O O O O Hf Hf O Hf Hf O O Hf Hf O O Hf Hf Hf O O O Hf O Hf O Hf Hf O O O O O Hf O O Hf O O O O O O O O O O Hf O O O O O Hf O O Hf O O O Hf B B O B O O B O Tm O B O O O B O Tm O O O", "tags": "01111111100001010101110111110010001100111110011111000000000100001001011121112222112112211221212212122121211122121112112211112121121122212122222111111111111111111111", "positions_angstrom": [[6.223, 4.49, 6.691], [5.544, 4.539, 9.565], [9.572, 5.89, 10.94], [3.214, 2.516, 12.166], [10.336, 6.552, 17.532], [2.653, 5.339, 9.622], [1.314, 4.776, 8.966], [0.68, 9.798, 14.851], [0.307, 6.934, 10.628], [4.187, 0.811, 6.041], [7.568, 8.087, 6.143], [6.368, 3.982, 8.219], [7.666, 4.291, 5.944], [4.435, 7.459, 14.525], [9.73, 7.758, 7.624], [4.173, 1.253, 12.088], [4.166, 2.169, 8.235], [7.232, 1.08, 12.317], [9.373, 4.705, 7.878], [9.294, 5.662, 12.5], [3.435, 10.5, 12.756], [2.733, 9.074, 12.665], [4.89, 8.663, 6.496], [7.723, 10.288, 13.18], [9.782, 7.458, 16.31], [5.895, 6.079, 10.38], [6.685, 8.857, 10.678], [7.439, 0.802, 10.75], [3.679, 10.112, 8.334], [10.27, 10.38, 7.351], [7.167, 10.117, 9.657], [9.988, 9.17, 8.365], [6.169, 7.696, 6.952], [6.127, 0.39, 8.516], [6.867, 7.354, 10.02], [2.84, 4.073, 12.535], [9.416, 6.224, 5.594], [9.2, 7.764, 6.089], [9.734, 4.329, 10.329], [2.682, 4.96, 11.18], [3.816, 7.958, 13.126], [0.355, 8.558, 15.854], [1.488, 7.909, 10.04], [8.571, 9.499, 9.042], [10.389, 3.931, 8.89], [7.83, 9.629, 15.471], [5.763, 3.678, 10.883], [8.318, 6.701, 10.257], [2.611, 6.954, 9.39], [4.994, 8.631, 15.525], [9.216, 4.729, 6.248], [3.746, 9.859, 6.714], [6.428, 7.874, 8.575], [5.076, 3.48, 6.086], [2.205, 9.547, 6.174], [0.645, 10.102, 6.018], [0.906, 2.618, 6.349], [0.977, 9.071, 8.985], [0.717, 1.18, 5.546], [4.053, 4.827, 8.979], [3.995, 2.358, 6.615], [5.842, 6.102, 6.653], [2.51, 2.918, 6.223], [4.596, 0.791, 8.997], [4.46, 0.838, 10.564], [0.59, 2.769, 7.969], [10.373, 3.712, 5.672], [2.188, 8.751, 11.211], [10.183, 8.895, 5.323], [5.911, 6.733, 14.27], [5.662, 1.39, 12.816], [4.141, 4.646, 13.294], [9.804, 4.784, 21.41], [7.533, 1.728, 15.091], [5.104, 4.898, 17.904], [1.203, 0.679, 19.514], [1.055, 0.649, 21.703], [6.304, 8.557, 22.8], [2.8, 3.311, 22.802], [6.304, 10.031, 21.41], [3.041, 0.854, 17.313], [9.585, 7.544, 19.196], [6.303, 2.059, 21.217], [1.443, 4.132, 13.304], [0.925, 8.756, 19.281], [4.552, 2.014, 23.175], [1.053, 2.019, 23.175], [4.495, 0.808, 19.471], [6.097, 2.201, 19.077], [9.803, 3.313, 22.802], [2.805, 10.034, 21.416], [6.408, 7.67, 19.178], [6.3, 3.31, 22.802], [4.595, 8.659, 19.43], [1.054, 7.267, 23.176], [9.806, 8.562, 22.804], [4.443, 9.894, 17.834], [2.804, 2.061, 21.217], [4.343, 3.383, 19.095], [4.553, 0.647, 21.702], [4.551, 5.896, 21.695], [8.063, 10.262, 17.684], [6.306, 7.308, 21.213], [4.616, 6.165, 19.52], [8.049, 2.014, 23.173], [9.91, 2.159, 18.95], [1.455, 9.076, 13.649], [2.72, 2.213, 18.942], [8.054, 7.264, 23.169], [1.053, 5.9, 21.699], [6.866, 7.771, 15.84], [1.049, 4.461, 23.228], [8.04, 6.333, 19.587], [9.652, 3.831, 18.038], [3.76, 1.414, 15.15], [4.552, 4.455, 23.223], [0.914, 4.712, 18.024], [1.142, 6.135, 19.58], [9.809, 2.063, 21.218], [2.804, 8.56, 22.802], [8.065, 8.969, 19.456], [2.04, 3.198, 17.365], [1.56, 0.476, 15.5], [7.974, 1.21, 19.349], [8.052, 4.457, 23.224], [6.349, 9.125, 17.592], [9.806, 10.034, 21.415], [8.663, 8.209, 17.266], [6.72, 3.873, 18.342], [6.302, 4.781, 21.41], [2.859, 7.411, 19.048], [1.279, 5.449, 15.852], [4.555, 7.262, 23.169], [2.802, 7.311, 21.215], [9.814, 7.313, 21.216], [1.048, 3.259, 19.598], [8.052, 5.896, 21.698], [6.228, 6.589, 17.362], [2.8, 4.783, 21.413], [8.053, 0.646, 21.702], [4.556, 9.704, 23.227], [8.052, 9.706, 23.228], [1.056, 9.709, 23.232], [5.478, 2.351, 15.44], [8.431, 10.152, 14.337], [7.819, 2.855, 14.068], [2.964, 8.649, 17.538], [2.505, 5.966, 16.138], [9.087, 3.231, 14.944], [10.05, 10.401, 18.218], [8.664, 2.199, 15.784], [8.103, 2.376, 12.782], [10.322, 4.935, 14.204], [2.92, 5.879, 17.5], [0.623, 10.03, 18.961], [3.315, 6.56, 15.241], [9.775, 10.45, 14.364], [5.989, 1.23, 17.222], [2.758, 0.97, 15.949], [6.711, 3.705, 14.209], [6.007, 4.967, 12.608], [9.026, 1.607, 16.914], [4.791, 3.908, 16.24], [8.864, 6.739, 15.208]]}, "notes_on_the_results": {"known_limit": "Where our DFT code holds a lanthanide's 4f shell in the core, it uses pslibrary's PAW files with an added f projector. That projector was set by agreement with VASP, so a repeat in VASP isn't wholly independent. "}, "run_times": ["melt and quench of 2 cells with the learned potential PET-MAD, 64 runs (164 atoms): 2,099 to 4,952 s each on 4 vCPUs (AMD EPYC, Intel Xeon).", "r²SCAN relaxation in our DFT code, 128 runs (164 atoms): 104 to 811 s each on 16 vCPUs (AMD EPYC, Intel Xeon).", "HSE06 single point in our DFT code, 4 runs (164 atoms): 453 to 1,046 s each on 16 vCPUs (AMD EPYC, Intel Xeon)."]}